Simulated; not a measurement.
{"formula": "AgPdF5", "space_group": "Immm", "property": "magnetic moments under pressure", "method": {"name": "r²SCAN, from cells of slightly less and more volume with the shape and atoms relaxed, at 0 K", "program": "dft", "known_error": "In our tests of r²SCAN on three strongly magnetic metals, the net moment's fall with pressure was within 12% of the measured one in two of them, but three times too small in YFe₂, and in 29 crystals whose d ln m/d ln V was 1 or more, another meta-GGA found no magnetic order in half, and typically differed by a factor of two in the rest."}, "notes": ["The remaining notes are on the crystal's structure and ground state.", "Without a U, r²SCAN can turn an insulating oxide or halide with moments into a metal.", "r²SCAN can give a metal moments that are too large, or that the real one lacks, and can choose the wrong order."], "caution": "Some of these results are doubtful; see the notes after them.", "structure": {"cell": {"a": 3.987, "b": 6.517, "c": 8.118}, "sites": [["Ag", "2a", 0, 0, 0], ["Pd", "2c", 0.5, 0.5, 0], ["F", "2d", 0.5, 0, 0.5], ["F", "4h", 0, 0.2971, 0.5], ["F", "4i", 0, 0, 0.2595]], "relaxed_in": "r²SCAN", "starting_structure": "a calculated one from the Alexandria database"}, "values": {"log_moment_slope_with_log_volume": -0.21, "hydrostatic_bulk_modulus_GPa": 70.4}, "ground_state": {"method": "r²SCAN", "program": "dft", "energy_above_hull_meV_per_atom": 22, "magnetic_order": "ferromagnetic", "kind_of_order_is_decided_in_this_method": false}, "notes_on_the_results": {"notes": ["With 2% less and more volume (steps of 0.02 in ln V), and the shape and atoms relaxed, in the same magnetic order, the pressure changes by +1.51 and −1.31 GPa, which is a bulk modulus of 70.4 GPa. Each 1% of volume changes a by 0.13%, b by 0.65% and c by 0.21%.", "The integral of the spin density's size, which is 0.07 μB per atom, changes by +0.31% when squeezed and by −0.55% when stretched, so d ln m/d ln V is −0.21. The net moment changes by +0.023 and −0.023 μB per formula unit.", "Its elastic constants didn't settle whether the structure is mechanically stable, and these results are for it with its symmetry kept.", "The remaining notes are on the crystal's structure and ground state.", "The magnetic order is undecided, since the lowest states are too close to rank with confidence."]}, "run_times": {"this_property": ["r²SCAN relaxation in a fixed cell, 6 runs (7 atoms, 864 k-points, spin-polarised): from 14 s (1 step) to 24 s (4 steps) on 16 vCPUs (AMD EPYC), summing to 1.9 min."]}}